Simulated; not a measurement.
{"formula": "BaSr2Zn6", "space_group": "P6/mmm", "property": "relaxed structure and formation energy", "method": {"name": "r²SCAN", "program": "dft", "known_error": "On alloys and other crystals with few anions or none in our tests, it missed measured formation enthalpies by 0.05 eV per atom and volumes by 1.5% on average. Its competing phases and elements may have used any of our builds. Put on one zero, their energies agreed within 0.13 meV per atom in nine of ten, but about one magnetic run in fifty ended in another state."}, "notes": ["The hull is built from a list of measured and predicted phases of these elements, in the same method. Most of those were relaxed by a learned potential and then loosely by DFT, which in a few left the potential's cell as it was.", "The states at the Fermi level are averaged over about 0.1 eV.", "The formation energy is relative to bcc Ba, fcc Sr (ferromagnetic in r²SCAN, unlike the real metal; the moments lower that metal by about 8 meV per Sr atom) and hcp Zn.", "Our list of phases has no other structure of this formula, so none was compared."], "structure": {"cell": {"a": 7.845, "c": 4.421}, "sites": [["Ba", "1a", 0, 0, 0], ["Sr", "2c", "1/3", "2/3", 0], ["Zn", "6k", 0.3377, 0, 0.5]], "relaxed_in": "r²SCAN", "before_relaxation": {"source": "a calculated one from the Alexandria database", "space_group": "P6/mmm", "cell": {"a": 8.083, "c": 4.217}, "sites": [["Ba", "1a", 0, 0, 0], ["Sr", "2c", "1/3", "2/3", 0], ["Zn", "6k", 0.3381, 0, 0.5]]}}, "values": {"formation_energy_eV_per_atom": -0.226, "energy_above_hull_meV_per_atom": 13, "cohesive_energy_eV_per_atom": 1.83, "band_gap_eV": 0.0, "states_at_fermi_level_per_eV_per_atom": 0.74, "unenhanced_sommerfeld_coefficient_mJ_per_K2_per_mol_of_atoms": 1.74, "density_g_per_cm3": 4.97, "volume_Å3_per_atom": 26.18, "magnetic_order": "none", "dimensions_of_bonding": 3, "is_polar": false, "nearest_neighbours_Å": {"Zn–Zn": 2.55, "Sr–Zn": 3.41, "Ba–Zn": 3.45}, "neighbours": {"Ba": "12 Zn at 3.45 Å", "Sr": "12 Zn at 3.41 Å", "Zn": "3 Zn (1 at 2.55 and 2 at 2.65 Å), 4 Sr at 3.41 Å and 2 Ba at 3.45 Å"}, "lowest_mixture_of_other_formulas": [{"formula": "SrZn2", "space_group": "Imma", "share_of_atoms": 0.667, "formation_energy_eV_per_atom": -0.246, "structure_is_from": "the Materials Project"}, {"formula": "Ba2Zn3", "space_group": "Immm", "share_of_atoms": 0.238, "formation_energy_eV_per_atom": -0.215, "structure_is_from": "Alexandria"}, {"formula": "BaZn5", "space_group": "Cmcm", "share_of_atoms": 0.095, "formation_energy_eV_per_atom": -0.26, "structure_is_from": "the Materials Project"}], "energy_above_that_mixture_meV_per_atom": 13}, "notes_on_the_results": {"notes": ["DFT reaches this structure both by itself and after a learned potential has taken the relaxation's first steps. No distortion of lower symmetry was looked for, except any that an order of spins or orbitals brings, so the crystal may be unstable against one.", "The relaxed crystal is itself among the listed phases, one from Alexandria.", "No lower state came from starting with parallel spins. The first, coarse run had moments, which died in the relaxation."]}, "run_times": {"relaxation_and_ground_state": ["The learned potential PET-MAD, first guess at the structure, which DFT may not use (9 atoms): 18 s on 4 vCPUs (AMD EPYC).", "r²SCAN single point, 6 runs (9 atoms): from 9 s (200 k-points, light settings) to 15 s (539 k-points) on 4 vCPUs (AMD EPYC), summing to 77 s.", "r²SCAN relaxation, 2 runs (9 atoms, 5 steps): 10 s (225 k-points, spin-polarised) and 13 s (539 k-points) on 16 vCPUs (AMD EPYC).", "r²SCAN relaxation, 2 runs (9 atoms): 13 s (112 k-points, 4 steps) and 19 s (225 k-points, 5 steps) on 4 vCPUs (AMD EPYC).", "r²SCAN single point with band energies (9 atoms, 225 k-points, bands at 116 k-points): 11 s on 16 vCPUs (AMD EPYC).", "Together these used 18 vCPU-minutes."]}}